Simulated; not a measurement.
{"formula": "BaLa2Te4", "space_group": "Cmcm", "property": "phonon spectrum", "method": {"name": "harmonic phonons by finite displacements in r²SCAN+rVV10", "program": "Our DFT code for the forces and phonopy 4.13 for the interpolation, with our own scripts for the force constants and sums", "known_error": "In our tests of r²SCAN, 11 of 136 crystals with a measured structure had an imaginary mode, and in 7 crystals whose lowest mode was at 20i to 73i cm⁻¹, VASP's lay within 9 cm⁻¹ of it."}, "notes": ["The force constants are from frozen waves at 6 distinct wavevectors, on a superlattice that is at least 9 Å across.", "The LO–TO splitting is from Born charges and ε∞ found by perturbation theory in our DFT code with r²SCAN.", "The optical frequencies at Γ are without the shift of the longitudinal modes.", "The zone's boundary is listed only where a wave doubles the cell.", "The dispersion's lines are in the reciprocal axes of the conventional cell, and run from Γ up to the wave that doubles the primitive cell. A point with * is interpolated, which is least sure for the lowest branches, and can make a real mode imaginary. At ζ = 0 the longitudinal modes have their shift for that direction. On a superlattice under 10 Å across, a low mode with * can be off by half or more, as one was in our test of HfVGe.", "A negative frequency is an imaginary one.", "Wavevectors q are in the reciprocal axes of the conventional cell. After ≡ comes the shortest equivalent one.", "The values leave out spin–orbit coupling.", "The remaining notes are on the crystal's structure and ground state.", "Without spin–orbit coupling, a narrow gap in r²SCAN+rVV10 of a compound of Sb, Te, Hg or Tl can be too wide as well as too narrow.", "With spin–orbit coupling a gap in r²SCAN+rVV10 is usually too narrow, so it needn't be nearer the real one than the gap without."], "caution": "Some of these results are doubtful; see the notes after them.", "values": {"has_imaginary_modes": true, "most_imaginary_frequency_cm-1": -11, "most_imaginary_at": "Γ", "highest_frequency_cm-1": 176, "optical_frequencies_at_gamma_cm-1": [-11, 29, 37, 38, 44, 46, 48, 52, 56, 59, 64, 66, 70, 75, 79, 89, 90, 91, 99, 99, 102, 102, 103, 105, 107, 107, 110, 112, 113, 114, 118, 119, 129, 130, 138, 141, 147, 158, 161], "highest_longitudinal_frequency_at_gamma_cm-1": 176, "frequencies_at_zone_boundary_cm-1": {"q = (1, 0, 0) ≡ (0, 1, 0)": [5, 27, 28, 29, 35, 37, 37, 42, 43, 45, 47, 50, 53, 56, 63, 68, 79, 87, 87, 88, 90, 92, 94, 98, 101, 104, 106, 109, 110, 112, 115, 115, 116, 116, 128, 130, 137, 143, 156, 156, 158, 158], "q = (0, 0, 1/2)": [12, 12, 17, 17, 30, 30, 38, 38, 44, 44, 56, 56, 65, 65, 70, 70, 74, 74, 90, 90, 97, 97, 100, 100, 101, 101, 108, 108, 109, 109, 114, 114, 115, 115, 122, 122, 141, 141, 145, 145, 171, 171], "q = (1, 0, 1/2) ≡ (0, 1, 1/2)": [15, 15, 27, 27, 37, 37, 43, 43, 46, 46, 46, 46, 55, 55, 70, 70, 76, 76, 88, 88, 89, 89, 98, 98, 101, 101, 109, 109, 113, 113, 116, 116, 118, 118, 130, 130, 139, 139, 149, 149, 163, 163], "q = (1/2, 1/2, 0)": [28, 29, 42, 46, 46, 46, 50, 52, 53, 55, 64, 66, 71, 72, 76, 77, 80, 83, 87, 94, 96, 96, 97, 100, 100, 101, 110, 113, 116, 116, 116, 117, 120, 120, 125, 127, 129, 134, 138, 146, 147, 147], "q = (1/2, 1/2, 1/2)": [29, 29, 45, 45, 46, 46, 51, 51, 53, 53, 65, 65, 71, 71, 76, 76, 80, 80, 88, 88, 96, 96, 98, 98, 104, 104, 111, 111, 116, 116, 119, 119, 119, 119, 126, 126, 130, 130, 140, 140, 149, 149]}, "dispersion_cm-1": {"(ζ, 0, 0)": {"ζ = 0": [-11, 0, 0, 0, 29, 37, 38, 44, 46, 49, 52, 56, 59, 64, 66, 70, 75, 79, 89, 90, 91, 99, 99, 102, 102, 103, 105, 107, 107, 110, 112, 113, 118, 119, 129, 130, 138, 141, 147, 158, 161, 166], "ζ = 1/2*": [28, 29, 43, 45, 46, 46, 48, 53, 54, 56, 65, 66, 67, 67, 73, 77, 83, 88, 88, 91, 96, 96, 97, 97, 101, 103, 109, 113, 115, 116, 117, 118, 120, 120, 123, 126, 131, 132, 142, 144, 145, 149], "ζ = 1": [5, 27, 28, 29, 35, 37, 37, 42, 43, 45, 47, 50, 53, 56, 63, 68, 79, 87, 87, 88, 90, 92, 94, 98, 101, 104, 106, 109, 110, 112, 115, 115, 116, 116, 128, 130, 137, 143, 156, 156, 158, 158]}, "(0, ζ, 0)": {"ζ = 0": [-11, 0, 0, 0, 29, 38, 39, 44, 46, 48, 52, 56, 59, 64, 66, 70, 75, 80, 89, 90, 91, 99, 99, 102, 102, 103, 107, 107, 109, 110, 112, 113, 114, 118, 129, 130, 138, 141, 147, 156, 161, 164], "ζ = 1/2*": [14, 23, 23, 29, 30, 33, 35, 37, 37, 48, 49, 51, 60, 61, 62, 72, 80, 84, 88, 89, 91, 93, 96, 98, 103, 107, 107, 107, 108, 110, 114, 114, 115, 119, 128, 130, 133, 146, 149, 156, 160, 161], "ζ = 1": [5, 27, 28, 29, 35, 37, 37, 42, 43, 45, 47, 50, 53, 56, 63, 68, 79, 87, 87, 88, 90, 92, 94, 98, 101, 104, 106, 109, 110, 112, 115, 115, 116, 116, 128, 130, 137, 143, 156, 156, 158, 158]}, "(0, 0, ζ)": {"ζ = 0": [0, 0, 0, 9, 29, 37, 38, 44, 48, 50, 52, 56, 59, 64, 66, 74, 75, 79, 89, 90, 91, 99, 99, 102, 103, 103, 105, 107, 107, 110, 112, 113, 114, 118, 119, 129, 131, 138, 147, 158, 161, 176], "ζ = 1/4*": [7, 9, 11, 17, 25, 35, 40, 40, 47, 47, 53, 55, 65, 65, 66, 72, 75, 76, 89, 91, 93, 99, 99, 101, 101, 102, 107, 108, 108, 110, 113, 113, 114, 117, 120, 125, 136, 139, 146, 152, 166, 175], "ζ = 1/2": [12, 12, 17, 17, 30, 30, 38, 38, 44, 44, 56, 56, 65, 65, 70, 70, 74, 74, 90, 90, 97, 97, 100, 100, 101, 101, 108, 108, 109, 109, 114, 114, 115, 115, 122, 122, 141, 141, 145, 145, 171, 171]}}, "density_of_states": {"bin_width_cm-1": 10, "percent_of_modes": [0, 1, 5, 4, 9, 8, 6, 6, 7, 10, 10, 11, 8, 5, 5, 3, 1, 0], "percent_imaginary": "<0.1"}, "mean_frequency_cm-1": null, "zero_point_energy_meV_per_atom": null, "vibrational_entropy_J_per_K_mol_atoms": null, "isochoric_heat_capacity_J_per_K_mol_atoms": null}, "structure": {"cell": {"a": 4.644, "b": 15.161, "c": 15.645}, "sites": [["Ba", "4c", 0, 0.1117, 0.25], ["La", "8f", 0, 0.3654, 0.0671], ["Te", "4a", 0, 0, 0], ["Te", "4c", 0, 0.4468, 0.25], ["Te", "8f", 0, 0.2707, 0.6182]], "relaxed_in": "r²SCAN+rVV10", "starting_structure": "a calculated one from the Alexandria database"}, "ground_state": {"method": "r²SCAN+rVV10", "program": "our DFT code", "energy_above_hull_meV_per_atom": 46, "magnetic_order": "none"}, "notes_on_the_results": {"notes": ["There are imaginary modes at 1 of the 6 wavevectors that were calculated. The lowest calculated mode is 11i cm⁻¹ at Γ. It has 62% of its kinetic energy on Te, 19% on La and 19% on Ba. Te moves furthest. So the crystal would probably distort at 0 K, unless zero-point motion prevents it. Heat can make such a structure stable, which harmonic phonons can't show.", "The sums over the modes don't count as values, since they need every mode to be real. With every imaginary mode taken as a real one of the same size, the sums over the zone give a mean frequency of 89 cm⁻¹, a zero-point energy of 16.6 meV per atom, and at 298 K an entropy of 49.0 and a heat capacity of 24.5 J/(K·mol of atoms).", "The remaining notes are on the crystal's structure and ground state.", "The crystal lies 46 meV per atom above another structure of this formula, one built by analogy in space group I-42d."]}, "run_times": {"this_property": ["Our DFT code, r²SCAN+rVV10 single point, 63 runs: from 11 s (14 atoms, 56 k-points) to 90 s (28 atoms, 28 k-points) on 16 vCPUs, summing to 52 min.", "Our DFT code, r²SCAN DFPT permittivity and Born charges with their ground state (14 atoms, 48 k-points, further k-points of its own for the field's response): 1.9 min on 16 vCPUs (Intel Xeon).", "phonopy, phonon spectrum and thermal properties from given force constants (14 atoms): 3 s on 4 vCPUs (AMD EPYC).", "phonopy, phonon density of states from given force constants (14 atoms): 1 s on 4 vCPUs (AMD EPYC).", "phonopy, phonon dispersion from given force constants (14 atoms): 1 s on 4 vCPUs (AMD EPYC).", "Together these used 14 vCPU-hours."]}}